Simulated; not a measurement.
{"formula": "NaHf2(AsO4)3", "space_group": "R-3c", "property": "point defect", "of": {"defect": "O vacancy", "site": ["O", "36f", 0.0111, 0.1923, 0.1902]}, "method": {"name": "DD-RSH-CAM supercell at one k-point, with the atoms held where r²SCAN left them after a search in PBEsol, and corrected for its size", "program": "VASP 6.6.1, with our DFT code for the band gap and the permittivities, and pydefect 0.10.1 for the correction", "known_error": "Seven anion vacancies' levels were 0.2 eV from measured ones on average."}, "notes": ["Charges from +2 to 0 were calculated, in a supercell of 108 atoms whose images lie 9.3 Å apart. There, at one mean-value k-point, away from Γ, VASP relaxed nine defect structures with PBEsol, and then, with r²SCAN, the best at each charge that the defect held. A relaxation stops, often at its first step in the second functional, once it is predicted to gain under 4 meV more in the first or 8 meV in the second, and that gain is counted. One that runs out of steps may have up to 50 meV left. The size correction (after Kumagai and Oba) uses a static permittivity of 8.4 to 9.5 by axis. Of two sites it is on the one that is lowest at a charge of +2, by 0.40 eV in PBEsol. Its other charges were started only there, and on another site its levels may differ.", "VASP then ran DD-RSH-CAM on three of the defect's structures and on the perfect cell, with the atoms held. Those are the states that were stable in r²SCAN or might become so, and the hybrid hasn't tested any other charge. The valence-band top is the perfect cell's highest level, moved by r²SCAN's step from its k-point to the true top, and the gap of 8.8 eV is DD-RSH-CAM's by our DFT code. These values leave out spin–orbit coupling, which hardly changes the ground state's gap. DD-RSH-CAM's share of exact exchange falls from 100% at short range to 34% at long range, which is the inverse of the crystal's electronic permittivity, and is half way between at 0.4 Å. Where a band edge is made of d levels whose shell isn't full, DD-RSH-CAM's gap can be far too wide: by 1 to 3 eV in the monoxides from MnO to NiO (Liu et al., 2020, J. Phys.: Condens. Matter 32, 015502). In our tests it is 0.7 eV too wide in TiO₂, whose shell is empty, and in LiCoO₂, whose cobalt has no moment, it is 6.5 eV where HSE06 gives 4.2.", "The exact exchange is cut off at 7.4 Å, the radius of a sphere of the supercell's volume, but the nearest images lie only 9.3 Å apart. A bond's or an ion's electrons spread over an Å or two, so they partly exchange with their own copies, which lowers the valence band, and can put a level in DD-RSH-CAM too high in the gap by perhaps 0.2 eV.", "The remaining notes are on the crystal's structure and ground state.", "The gap in r²SCAN is typically 20 to 30% too narrow, by our tests."], "caution": "Some of these results are doubtful; see the notes after them.", "values": {"stable_charges": null, "transition_levels": null}, "structure": {"cell": {"a": 9.168, "c": 22.932}, "sites": [["Na", "6b", 0, 0, 0], ["Hf", "12c", 0, 0, 0.1426], ["As", "18e", 0.2909, 0, 0.25], ["O", "36f", 0.0111, 0.1923, 0.1902], ["O", "36f", 0.0227, 0.1838, 0.9166]], "relaxed_in": "r²SCAN", "starting_structure": "a calculated one from the Materials Cloud three-dimensional crystals database, as copied in the data set Massive Atomic Diversity"}, "ground_state": {"method": "r²SCAN", "program": "our DFT code", "energy_above_hull_meV_per_atom": 0, "magnetic_order": "none"}, "notes_on_the_results": {"notes": ["Its levels in DD-RSH-CAM aren't settled, since the exact exchange reaches too far for a supercell of this shape.", "Counting from the valence-band top, the study from r²SCAN's energies, in HSE06's gap of 6.2 eV, has (+2/0) at 1.88 eV. That puts (+2/0) 4.31 eV below HSE06's conduction-band bottom.", "These further numbers aren't settled. By DD-RSH-CAM's own states, at +2, +1 and 0, (+2/0) lies 3.81 eV above the valence-band top."]}, "run_times": {"this_property": ["Our DFT code, r²SCAN DFPT permittivity and Born charges with their ground state (36 atoms, 16 k-points, further k-points of its own for the field's response): 29 s on 16 vCPUs (Intel Xeon).", "Our DFT code, RPA@r²SCAN dielectric matrix at one q-point with its ground state (36 atoms, 1 k-point, 2,321 empty bands, 100 eV screening cutoff): 85 s on 16 vCPUs (Intel Xeon).", "Our DFT code, DD-RSH-CAM single point (36 atoms, 2×2×2 k-mesh): 2.2 min on 16 vCPUs (Intel Xeon).", "Our DFT code, HSE06 single point (36 atoms, 2×2×2 k-mesh): 71 s on 16 vCPUs (AMD EPYC).", "Our DFT code, r²SCAN single point with band energies (36 atoms, 50 k-points, bands at 4 k-points): 10 s on 16 vCPUs (AMD EPYC).", "Our DFT code, r²SCAN DFPT Γ-point phonons, permittivity and Born charges with their ground state (36 atoms, 16 k-points, further k-points of its own for the field's response): 96 s on 16 vCPUs (AMD EPYC).", "pydefect, finite-size charge corrections, 9 runs: 2 to 3 s each on 4 vCPUs, summing to 23 s.", "Its runs, timed or not, include those on the perfect crystal, and the semilocal search for the defect's structures."]}}